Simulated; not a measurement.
{"formula": "Ta9VO25", "space_group": "I-4", "property": "point defect", "of": {"defect": "Tm on Ta's site", "site": ["Ta", "8g", 0.1184, 0.6764, 0.997]}, "method": {"name": "HSE06 supercell at one k-point, with the atoms held where r²SCAN left them after a search in PBEsol, and corrected for its size, with the 4f electrons of Tm held in the core, as many as Tm³⁺ has", "program": "VASP 6.6.1, with our DFT code for the band gap and the permittivities, and pydefect 0.10.1 for the correction", "known_error": "This sort of defect wasn't checked systematically, but donors' levels deeper than 0.1 eV were 0.3 eV from measured ones on average, and anion vacancies' 0.5 eV; any level at which the 4f shell of Tm gains or loses an electron is missing, and so is any charge that needs one."}, "notes": ["The 4f electrons of Tm are held in the core, so any band edge, level or trapping that they would bring is left out.", "Only the nearest neighbours are listed, so longer bonds may be left out.", "In such a compound of Ta and V, HSE06's gap may be too wide as well as too narrow, and the levels' depths err with it.", "The remaining notes are on the crystal's structure and ground state.", "In our tests on thirteen oxides of pentavalent V, the gap in r²SCAN was from 13% narrower than the measured one to 30% wider, and more often wider."], "caution": "Some of these results are doubtful; see the notes after them.", "structure": {"cell": {"a": 15.734, "c": 3.828}, "sites": [["Ta", "2a", 0, 0, 0], ["Ta", "8g", 0.1033, 0.2201, 0.9984], ["Ta", "8g", 0.1184, 0.6764, 0.997], ["V", "2c", 0, 0.5, 0.25], ["O", "2b", 0, 0, 0.5], ["O", "8g", 0.0114, 0.7211, 0.9954], ["O", "8g", 0.052, 0.1157, 0], ["O", "8g", 0.0563, 0.4275, 0.4885], ["O", "8g", 0.1128, 0.2524, 0.4975], ["O", "8g", 0.1475, 0.6585, 0.5024], ["O", "8g", 0.1767, 0.7833, 0.0066]], "relaxed_in": "r²SCAN", "starting_structure": "a calculated one from the Materials Project"}, "values": {"host_band_gap_eV": 4.05, "stable_charges": null, "transition_levels": [{"charges": "+1/-2", "above_valence_band_eV": null, "below_conduction_band_eV": null}]}, "ground_state": {"method": "r²SCAN", "program": "our DFT code", "energy_above_hull_meV_per_atom": 0, "magnetic_order": "none"}, "notes_on_the_results": {"notes": ["Charges from +2 to −2 were calculated, in a supercell of 105 atoms whose images lie 11.5 Å apart. There, at one mean-value k-point, away from Γ, VASP relaxed 16 defect structures with PBEsol, and then, with r²SCAN, the best at each charge that the defect held. A relaxation stops, often at its first step in the second functional, once it is predicted to gain under 4 meV more in the first or 8 meV in the second, and that gain is counted. One that runs out of steps may have up to 50 meV left. The size correction (after Kumagai and Oba) uses a static permittivity of 35 to 55 by axis. Of three sites it is on the one that is lowest at a charge of −2, by 0.16 and 1.47 eV in PBEsol. Its other charges were started only there, and on another site its levels may differ.", "VASP then ran HSE06 on five of the defect's structures and on the perfect cell, with the atoms held. Those are the states that were stable in r²SCAN or might become so, and the hybrid hasn't tested any other charge. The valence-band top is the perfect cell's highest level, moved by r²SCAN's step from its k-point to the true top, and the gap of 4.0 eV is HSE06's by our DFT code. These values leave out spin–orbit coupling, which hardly changes the ground state's gap.", "The study in r²SCAN has these doubts. The closed shell at a charge of 0 came out unstable beside a stable open one, from whose structure it wasn't started. So a lower form or spin of it may have been missed, and its energy and levels aren't settled. The hybrid ran only on its structures, so a level beside a charge of 0 isn't settled here either.", "As the Fermi level rises through the gap, the defect's charge seems to go from +1 to −2. (+1/−2) isn't settled, and came out 1.31 eV above the valence-band top and 2.73 eV below the conduction-band bottom. It takes more than one electron at once (negative U), and there the charge 0 lies 0.96 eV higher and −1 lies 0.46 eV higher.", "Counting from the valence-band top, the study from r²SCAN's energies, in the same gap, has (+1/−2) at 1.23 eV. Not all of that study's levels are settled.", "At a charge of −2, it has 6 O at 2.03 to 2.40 Å, where Ta had 6 O at 1.83 to 2.27 Å. At a charge of +1, with one unpaired electron and 92% of the atoms' spin on two O, it has 6 O at 2.05 to 2.30 Å, where Ta had 6 O at 1.83 to 2.27 Å, and lies 0.4 Å off the site, and one O atom has moved 1.8 Å off its site.", "At a charge of +1, HSE06 leaves a force of 1.4 eV/Å, net of any in the perfect cell, on an atom, so that state might gain up to some tenths of an eV by relaxing."]}, "run_times": {"this_property": ["Our DFT code, r²SCAN single point (35 atoms, 24 k-points): 26 s on 4 vCPUs (AMD EPYC).", "Our DFT code, HSE06 single point with band energies (35 atoms, 24 k-points, bands at 3 k-points): 5.2 min on 16 vCPUs (AMD EPYC).", "Our DFT code, r²SCAN single point with band energies (35 atoms, 40 k-points, bands at 4 k-points): 15 s on 16 vCPUs (AMD EPYC).", "Our DFT code, r²SCAN DFPT Γ-point phonons, permittivity and Born charges with their ground state (35 atoms, 24 k-points, further k-points of its own for the field's response): 2.6 min on 16 vCPUs (AMD EPYC).", "Our DFT code, r²SCAN DFPT Γ-point phonons with their ground state (35 atoms, 80 k-points): 4.8 min on 16 vCPUs (AMD EPYC).", "pydefect, finite-size charge corrections, 29 runs: 2 to 7 s each on 4 vCPUs, summing to 90 s.", "Its runs, timed or not, include those on the perfect crystal, and the semilocal search for the defect's structures."]}}